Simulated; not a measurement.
{"formula": "ScMg14Ag", "space_group": "P4/mmm", "property": "Bader charges", "method": {"name": "r²SCAN, with Bader's analysis of the density", "program": "our DFT code", "known_error": "In our tests on over 100 crystals, our DFT code's and VASP's mean charges of an element differed by 0.01 e in the median, and by about 0.3 e at most, in perchlorates, where our DFT code's match a calculation with all the electrons."}, "notes": ["Sites are numbered by element in the order of the structure's list, and are given only where an element's atoms differ by 0.05 e or more.", "A Bader charge is not an oxidation state: in a salt it's usually smaller, and in an alloy it also counts how the atoms share the space.", "Our own script averages the atoms' charges, and gives any maximum of the density on a bond between two like atoms of a non-metal or metalloid to those atoms.", "Electrons between the atoms, as in an electride, count as an atom's unless the density has a maximum there."], "caution": "The crystal's structure or ground state is in some doubt; see the notes after the results.", "values": {"mean_charges_e": {"Sc": 0.81, "Mg": 0.13, "Ag": -2.66}, "charges_of_unlike_sites_e": {"Mg1": 0.11, "Mg2": -0.48, "Mg3": -0.41, "Mg4": 0.5, "Mg5": 0.25}, "mean_basin_volumes_Å3": {"Sc": 19.0, "Mg": 20.6, "Ag": 42.8}}, "structure": {"cell": {"a": 7.167, "c": 6.83}, "sites": [["Sc", "1a", 0, 0, 0], ["Mg", "1b", 0, 0, 0.5], ["Mg", "1d", 0.5, 0.5, 0.5], ["Mg", "2e", 0, 0.5, 0.5], ["Mg", "2f", 0, 0.5, 0], ["Mg", "8r", 0.2596, 0.2596, 0.2408], ["Ag", "1c", 0.5, 0.5, 0]], "relaxed_in": "r²SCAN", "starting_structure": "a calculated one from the Alexandria database"}, "ground_state": {"method": "r²SCAN", "program": "our DFT code", "energy_above_hull_meV_per_atom": 33, "magnetic_order": "none"}, "notes_on_the_results": {"notes": ["The remaining notes are on the crystal's structure and ground state.", "The crystal's relaxation moved far from the starting structure."]}, "run_times": {"this_property": ["Our DFT code, r²SCAN single point with Bader charges (16 atoms, 600 k-points): 19 s on 16 vCPUs (AMD EPYC)."]}}